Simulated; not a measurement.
{"material": "Pt on AlGaAs₂(001)", "family": "semiconductors under one contact", "design": {"semiconductor": "AlGaAs2", "face": "(001)", "contact": "Pt"}, "name": "Pt on AlGaAs₂(001)", "semiconductor": "AlGaAs2", "semiconductor_face": "(001)", "contact": "Pt", "contact_structure": "fcc", "contact_space_group": "Fm-3m", "spin": "none, so any magnetic order is left out", "terminating_element": null, "segregated_element": null, "method": "Periodic cells of alternating semiconductor and contact, each with two interfaces and its own orientation of the contact, which takes the strain. The learned potential PET-MAD chose each cell's endings and arrangement. Our DFT code then relaxed all but the semiconductor's middle in r²SCAN (PAW, 480 eV). A barrier joins r²SCAN's Fermi level to the bulk's HSE06 band edges through the electrostatic potential in that middle, with spin–orbit coupling in the valence edge. It and the interface energy are means of the cell's two interfaces. The interface energy is against the bulk semiconductor and the strained contact, whose strain energy is the learned potential's, at the chemical potentials given, which are in the middle of any range that is left free, and against the pure element for any added atoms. That with no reservoir has each cell at the potentials that favour it least, of those that the two crystals allow with the difference between the two mixed elements held as given. A relaxation has settled once its forces are under 0.12 eV/Å and the next step promises under 0.03 eV, or once they are under 0.35 eV/Å and two steps have gained under 0.03 eV.", "check_against_measurements": {"summary": "The calculated electron barriers were compared with 84 published values, for cleanly laid metals and a few silicides on 16 semiconductors, and their difference between two semiconductors under one contact was 0.42 eV off (root mean square), or 0.38 eV without two partly finished cases. Diamond, SiC, GaN and ZnO were then set aside, as their barriers had been 0.6 to 1.2 eV off in separate checks of changing the contact, and on the other eleven it was 0.30 eV off, against 0.58 eV for predicting none, with barriers that were 0.16 eV too low on average, and nearly 0.4 eV on ZnS, ZnTe and CdTe. The difference between two contacts on one III–V crystal was worse than predicting none, and so was that between two nitrides or other such compounds on Si or Ge. On Ge, counting a later comparison, six of the seven contacts that were calculated under 0.35 eV measure 0.49 to 0.60. The ordered alloys, InAs, GaSb, AlSb, AlP, BP, BAs, BeTe, CdSe, the polar faces of CdS, compound contacts on any of these but Si and Ge, hole barriers, interface energies and the effect of changing the face are unchecked.", "properties": {"electron barrier": {"bar": "missed, with an error in a change of 0.42 eV, against a bar of 0.40 and 1.50 for predicting no change, once two partly finished cases are counted", "least_change_taken_as_resolved": "0.45 eV"}}, "failed": {"a barrier's change between two contacts on one III–V crystal": "an error in a change of 0.22 eV, against a bar of 0.40 and 0.17 for predicting no change", "a barrier's change between two nitrides or other such compounds on Si or Ge": "an error in a change of 0.36 eV, against a bar of 0.40 and 0.26 for predicting no change"}}, "notes": ["arsenic's chemical potential is against its layers as r²SCAN relaxed them, which lie much further apart than in grey arsenic", "every interface is clean and at 0 K; the search lets the outer 3 to 4 Å of each crystal mix, which for a reactive metal can take up most or all of the contact, as that may be only 11 Å thick", "the search is short and can miss the lowest arrangement, and the barriers have no image lowering or band bending", "the k-mesh is shifted to leave out the zone's centre, so states at a band's very edge aren't sampled; a negative barrier means that the Fermi level lies in the band, and its size is rough", "VASP supplied the band edges' small steps from the k-mesh to the true extrema, and the spin–orbit shift", "the two mixed elements' chemical potentials differ as the energies of formation of AlAs and GaAs do, or as nearly as the contact allows", "AlGaAs₂ is an ordered crystal, which stands for the alloy with equal parts", "a parent compound's calculated gap is 0.2 to 0.4 eV too narrow, so this crystal's is probably narrower than the real alloy's"], "caution": "Some of these results are doubtful; see the notes after them.", "electron_barrier_eV": 1.04, "hole_barrier_eV": 0.7, "hse06_band_gap_eV": 1.74, "interface_energy_J_per_m2": -1.31, "interface_energy_with_no_reservoir_J_per_m2": -0.98, "values_are": "means over the cells", "cells_without_a_result": 0, "barrier_standard_error_eV": 0.07, "barrier_standard_error_is": "from the difference between a cell's two interfaces", "chemical_potentials_against_the_elements_eV": {"Al": -0.79, "Ga": -0.45, "As": -0.45, "Pt": 0.0}, "cells": [{"contact_face": "(110)", "contact_strains_percent": [1.9, -3.9], "area_angstrom2": 64.5, "formula": "Al21As33Ga18Pt51", "electron_barrier_eV": 1.02, "hole_barrier_eV": 0.72, "interface_energy_J_per_m2": -1.45, "rough_electron_barriers_at_the_semiconductors_upper_and_lower_faces_from_the_field_in_its_middle_eV": [1.16, 0.87], "depth_of_the_deepest_atom_whose_bonding_differs_from_the_bulks_angstrom": 4.1, "k_mesh": [6, 2, 1], "largest_force_eV_per_angstrom": 0.108, "relaxation_settled": true, "thickest_mixed_layer_angstrom": 6.6, "contact_atoms": 51, "contact_atoms_over_3.6_angstrom_from_the_semiconductors": 9, "structure_from_the_learned_potential": {"lattice_angstrom": [[4.015, 4.015, 0.0], [-8.029, 8.029, 0.0], [0.151, -4.237, 36.286]], "species": ["Pt", "Pt", "Pt", "Pt", "Pt", "Pt", "Pt", "Pt", "Pt", "Pt", "Pt", "Pt", "As", "Ga", "Al", "Al", "Al", "Al", "Pt", "Pt", "Pt", "Pt", "Pt", "Pt", "As", "As", "As", "As", "Ga", "Ga", "Ga", "Ga", "As", "As", "As", "As", "Al", "Al", "Al", "Al", "As", "As", "As", "As", "Ga", "Ga", "Ga", "Ga", "As", "As", "As", "As", "Al", "Al", "Al", "Al", "As", "As", "As", "As", "Ga", "Ga", "Ga", "Ga", "As", "As", "As", "As", "Al", "Al", "Al", "Al", "As", "As", "As", "As", "Ga", "Pt", "Ga", "Ga", "Pt", "Pt", "Ga", "As", "Pt", "Pt", "As", "Pt", "Pt", "Pt", "As", "Al", "As", "Al", "Ga", "Pt", "Pt", "Pt", "Pt", "Pt", "Pt", "Pt", "Al", "Al", "Al", "Pt", "Pt", "Pt", "Pt", "Pt", "Pt", "Pt", "Pt", "Pt", "Pt", "Pt", "Pt", "Pt", "Pt", "Pt", "Pt", "Pt", "Pt"], "cartesian_positions_angstrom": [[-3.547, 5.57, -14.388], [-0.914, 2.929, -14.329], [-6.298, 8.346, -14.36], [-4.31, 10.352, -14.357], [-1.53, 7.578, -14.306], [1.135, 4.946, -14.271], [-3.928, 7.958, -12.976], [-1.965, 9.975, -12.935], [-1.171, 5.352, -12.644], [-0.489, 0.573, -12.627], [1.527, 2.61, -12.637], [0.696, 7.339, -12.61], [-0.765, 3.06, -11.91], [-3.737, 5.65, -11.799], [1.217, 4.975, -11.705], [-4.169, 10.223, -11.703], [-6.148, 8.177, -11.637], [-1.673, 7.685, -11.579], [-3.893, 7.964, -10.204], [-1.839, 9.906, -10.146], [-2.134, 2.617, -10.016], [-2.09, 5.735, -9.973], [-5.902, 9.914, -9.818], [-3.95, 11.984, -9.795], [-0.072, 2.257, -8.689], [-0.044, 6.033, -8.624], [-4.006, 5.906, -8.466], [-3.8, 9.866, -8.5], [-0.029, 0.224, -7.186], [0.024, 4.151, -7.08], [0.01, 7.894, -7.073], [-4.0, 7.854, -6.977], [-1.976, 8.025, -5.634], [-6.077, 8.041, -5.709], [2.041, 4.008, -5.698], [-1.992, 4.015, -5.668], [-2.007, 6.022, -4.256], [-2.007, 10.037, -4.256], [2.007, 2.007, -4.256], [2.007, 6.022, -4.256], [0.0, 6.022, -2.844], [-4.015, 6.022, -2.844], [-4.015, 10.037, -2.844], [0.0, 2.007, -2.844], [0.0, 8.029, -1.422], [-4.015, 8.029, -1.422], [0.0, 0.0, -1.422], [0.0, 4.015, -1.422], [-2.007, 8.029, 0.0], [-6.022, 8.029, 0.0], [2.007, 4.015, 0.0], [-2.007, 4.015, 0.0], [-2.007, 6.022, 1.411], [-2.007, 10.037, 1.411], [2.007, 2.007, 1.411], [2.007, 6.022, 1.411], [0.0, 6.022, 2.822], [-4.015, 6.022, 2.822], [-4.015, 10.037, 2.822], [0.0, 2.007, 2.822], [0.0, 8.029, 4.245], [-4.015, 8.029, 4.245], [0.0, 0.0, 4.245], [0.0, 4.015, 4.245], [-2.003, 8.073, 5.64], [-6.036, 8.063, 5.733], [2.027, 3.958, 5.665], [-2.016, 3.98, 5.649], [-2.017, 1.94, 7.039], [-2.05, 6.044, 6.971], [-2.024, 10.044, 7.122], [2.0, 2.041, 7.217], [-0.06, 5.942, 8.344], [-0.114, 2.258, 8.565], [-3.987, 9.84, 8.58], [-3.966, 6.013, 8.483], [-3.35, 3.925, 9.626], [-0.732, 4.217, 9.972], [-3.502, 7.865, 10.097], [-3.391, 11.18, 10.547], [-0.305, 1.366, 10.784], [-1.326, 8.524, 11.126], [1.474, 4.509, 10.911], [-0.917, 6.217, 11.596], [-5.216, 7.188, 11.792], [-2.451, 2.939, 11.846], [-6.06, 9.49, 11.939], [-3.509, 9.432, 12.494], [-3.262, 5.502, 12.548], [2.78, 3.632, 12.89], [-0.898, 3.75, 13.566], [-1.277, 8.903, 13.788], [0.654, 0.811, 13.856], [1.332, 5.386, 13.88], [-3.752, 7.476, 14.052], [-1.165, 6.114, 14.204], [-2.999, 3.764, 14.795], [-6.822, 6.726, 14.879], [0.975, 2.92, 15.017], [-2.19, 8.078, 15.951], [-4.225, 6.077, 16.012], [0.713, 5.406, 16.239], [-4.834, 10.783, 16.397], [-1.316, 3.358, 16.572], [-6.787, 8.758, 16.535], [0.936, 3.052, 17.703], [-4.506, 8.479, 17.45], [-1.799, 5.747, 17.431], [-1.016, 0.982, 17.606], [-6.493, 6.407, 17.572], [-3.814, 3.748, 17.537], [-6.758, 8.73, 19.12], [-4.087, 6.071, 18.982], [-1.477, 3.43, 19.09], [-4.733, 10.707, 19.131], [-2.124, 8.074, 19.005], [0.526, 5.451, 19.074], [-6.419, 6.399, 20.495], [-3.787, 3.744, 20.506], [-1.067, 1.042, 20.526], [-4.426, 8.387, 20.508], [-1.804, 5.76, 20.508], [0.911, 3.048, 20.507]]}, "structure_relaxed_in_r2scan": {"lattice_angstrom": [[4.015, 4.015, 0.0], [-8.029, 8.029, 0.0], [0.14, -4.237, 36.204]], "species": ["Pt", "Pt", "Pt", "Pt", "Pt", "Pt", "Pt", "Pt", "Pt", "Pt", "Pt", "Pt", "As", "Ga", "Al", "Al", "Al", "Al", "Pt", "Pt", "Pt", "Pt", "Pt", "Pt", "As", "As", "As", "As", "Ga", "Ga", "Ga", "Ga", "As", "As", "As", "As", "Al", "Al", "Al", "Al", "As", "As", "As", "As", "Ga", "Ga", "Ga", "Ga", "As", "As", "As", "As", "Al", "Al", "Al", "Al", "As", "As", "As", "As", "Ga", "Ga", "Ga", "Ga", "As", "As", "As", "As", "Al", "Al", "Al", "Al", "As", "As", "As", "As", "Ga", "Pt", "Ga", "Ga", "Pt", "Pt", "Ga", "As", "Pt", "Pt", "As", "Pt", "Pt", "Pt", "As", "Al", "As", "Al", "Ga", "Pt", "Pt", "Pt", "Pt", "Pt", "Pt", "Pt", "Al", "Al", "Al", "Pt", "Pt", "Pt", "Pt", "Pt", "Pt", "Pt", "Pt", "Pt", "Pt", "Pt", "Pt", "Pt", "Pt", "Pt", "Pt", "Pt", "Pt"], "cartesian_positions_angstrom": [[-3.532, 5.567, -14.362], [-0.925, 2.959, -14.292], [-6.286, 8.336, -14.322], [-4.297, 10.358, -14.302], [-1.505, 7.57, -14.274], [1.122, 4.971, -14.261], [-3.914, 7.953, -13.006], [-1.951, 9.973, -12.924], [-1.162, 5.37, -12.621], [-0.511, 0.606, -12.659], [1.52, 2.605, -12.676], [0.695, 7.359, -12.565], [-0.746, 3.083, -11.844], [-3.723, 5.688, -11.77], [1.212, 4.951, -11.719], [-4.17, 10.205, -11.696], [-6.158, 8.157, -11.629], [-1.676, 7.754, -11.57], [-3.917, 7.97, -10.241], [-1.82, 9.932, -10.091], [-2.12, 2.508, -9.979], [-2.072, 5.863, -9.939], [-5.933, 9.884, -9.826], [-4.035, 11.995, -9.888], [-0.042, 2.227, -8.64], [-0.023, 5.988, -8.572], [-4.003, 5.941, -8.431], [-3.828, 9.881, -8.539], [-0.028, 0.182, -7.216], [0.013, 4.112, -7.043], [0.02, 7.895, -7.083], [-4.009, 7.887, -6.975], [-1.973, 8.028, -5.646], [-6.084, 8.043, -5.708], [2.044, 4.003, -5.695], [-2.001, 4.012, -5.656], [-2.007, 6.022, -4.256], [-2.007, 10.037, -4.256], [2.007, 2.007, -4.256], [2.007, 6.022, -4.256], [0.0, 6.022, -2.844], [-4.015, 6.022, -2.844], [-4.015, 10.037, -2.844], [0.0, 2.007, -2.844], [0.0, 8.029, -1.422], [-4.015, 8.029, -1.422], [0.0, 0.0, -1.422], [0.0, 4.015, -1.422], [-2.007, 8.029, 0.0], [-6.022, 8.029, 0.0], [2.007, 4.015, 0.0], [-2.007, 4.015, 0.0], [-2.007, 6.022, 1.411], [-2.007, 10.037, 1.411], [2.007, 2.007, 1.411], [2.007, 6.022, 1.411], [0.0, 6.022, 2.822], [-4.015, 6.022, 2.822], [-4.015, 10.037, 2.822], [0.0, 2.007, 2.822], [0.0, 8.029, 4.245], [-4.015, 8.029, 4.245], [0.0, 0.0, 4.245], [0.0, 4.015, 4.245], [-1.999, 8.067, 5.638], [-6.038, 8.057, 5.732], [2.025, 3.963, 5.656], [-2.017, 3.977, 5.644], [-2.028, 1.94, 7.048], [-2.027, 6.033, 6.976], [-2.011, 10.031, 7.125], [1.994, 2.047, 7.208], [-0.044, 5.968, 8.374], [-0.114, 2.286, 8.559], [-3.986, 9.858, 8.561], [-3.952, 6.034, 8.47], [-3.391, 3.958, 9.656], [-0.751, 4.241, 9.988], [-3.532, 7.885, 10.064], [-3.4, 11.15, 10.549], [-0.326, 1.348, 10.745], [-1.374, 8.567, 11.111], [1.426, 4.614, 10.938], [-0.976, 6.273, 11.61], [-5.245, 7.253, 11.75], [-2.485, 2.986, 11.88], [-6.115, 9.528, 11.903], [-3.51, 9.451, 12.594], [-3.29, 5.565, 12.601], [2.762, 3.639, 12.84], [-0.846, 3.744, 13.548], [-1.272, 8.835, 13.767], [0.648, 0.761, 13.824], [1.347, 5.376, 13.889], [-3.827, 7.492, 14.107], [-1.16, 6.101, 14.22], [-2.96, 3.738, 14.766], [-6.764, 6.704, 14.924], [1.018, 2.872, 15.0], [-2.164, 8.06, 15.946], [-4.193, 6.041, 16.05], [0.657, 5.369, 16.232], [-4.812, 10.757, 16.41], [-1.307, 3.398, 16.568], [-6.765, 8.743, 16.532], [0.93, 3.04, 17.709], [-4.473, 8.451, 17.46], [-1.812, 5.752, 17.479], [-1.024, 0.99, 17.56], [-6.455, 6.362, 17.598], [-3.809, 3.732, 17.541], [-6.743, 8.711, 19.064], [-4.095, 6.067, 19.006], [-1.472, 3.421, 19.072], [-4.734, 10.711, 19.066], [-2.116, 8.066, 19.021], [0.546, 5.438, 19.039], [-6.426, 6.408, 20.473], [-3.777, 3.731, 20.453], [-1.066, 1.032, 20.477], [-4.434, 8.405, 20.497], [-1.801, 5.756, 20.468], [0.913, 3.05, 20.469]]}}, {"contact_face": "(110)", "contact_strains_percent": [1.9, -3.9], "area_angstrom2": 64.5, "formula": "Al21As32Ga18Pt54", "electron_barrier_eV": 1.15, "hole_barrier_eV": 0.59, "interface_energy_J_per_m2": -1.43, "rough_electron_barriers_at_the_semiconductors_upper_and_lower_faces_from_the_field_in_its_middle_eV": [1.41, 0.89], "k_mesh": [4, 4, 1], "largest_force_eV_per_angstrom": 0.059, "relaxation_settled": true, "thickest_mixed_layer_angstrom": 4.7, "contact_atoms": 54, "contact_atoms_over_3.6_angstrom_from_the_semiconductors": 13, "structure_from_the_learned_potential": {"lattice_angstrom": [[8.029, 0.0, 0.0], [0.0, 8.029, 0.0], [-2.262, -1.367, 37.016]], "species": ["Pt", "Pt", "Pt", "Pt", "Pt", "Pt", "Al", "Pt", "Pt", "Pt", "Pt", "Pt", "Al", "Al", "Al", "Pt", "Pt", "Pt", "Pt", "Al", "Pt", "Pt", "Ga", "As", "As", "As", "As", "Ga", "Ga", "Ga", "Ga", "As", "As", "As", "As", "Al", "Al", "Al", "Al", "As", "As", "As", "As", "Ga", "Ga", "Ga", "Ga", "As", "As", "As", "As", "Al", "Al", "Al", "Al", "As", "As", "As", "As", "Ga", "Ga", "Ga", "Ga", "As", "As", "As", "As", "Al", "Al", "Al", "Al", "As", "As", "As", "As", "Ga", "Ga", "Ga", "Ga", "Pt", "Pt", "Pt", "Pt", "As", "As", "Pt", "Ga", "Al", "Pt", "As", "As", "Pt", "Pt", "Pt", "Pt", "Pt", "Pt", "Al", "Pt", "Al", "Al", "Pt", "Pt", "Pt", "Pt", "Pt", "Pt", "Pt", "Pt", "Pt", "Pt", "Pt", "Pt", "Pt", "Pt", "Pt", "Pt", "Pt", "Pt", "Pt", "Pt", "Pt", "Pt", "Pt", "Pt"], "cartesian_positions_angstrom": [[4.302, 4.492, -14.202], [0.333, 4.511, -14.179], [0.3, 1.813, -14.171], [4.221, 7.163, -14.16], [0.333, 7.205, -14.127], [4.261, 1.816, -14.068], [6.13, 0.457, -12.989], [6.364, 5.878, -12.832], [6.318, 2.997, -12.724], [2.377, 3.218, -12.659], [2.221, 0.516, -12.497], [2.352, 5.904, -12.363], [4.414, 4.627, -11.681], [0.385, 1.887, -11.66], [0.236, 7.071, -11.563], [4.44, 7.36, -11.413], [0.213, 4.434, -11.372], [4.363, 2.178, -10.952], [6.664, 0.634, -10.473], [6.371, 3.285, -10.084], [6.198, 5.78, -10.012], [1.915, 2.771, -9.876], [2.039, 5.367, -9.819], [4.163, 5.993, -8.625], [8.021, 2.069, -8.554], [3.817, 2.031, -8.579], [0.038, 6.0, -8.427], [3.98, 8.004, -7.192], [4.055, 4.027, -7.127], [-0.004, 0.037, -7.097], [8.03, 4.036, -6.985], [5.986, 0.014, -5.717], [6.005, 4.008, -5.638], [2.016, 0.003, -5.691], [2.055, 4.008, -5.658], [6.022, 6.022, -4.256], [6.022, 2.007, -4.256], [2.007, 6.022, -4.256], [2.007, 2.007, -4.256], [0.0, 6.022, -2.844], [0.0, 2.007, -2.844], [4.015, 6.022, -2.844], [4.015, 2.007, -2.844], [0.0, 0.0, -1.422], [0.0, 4.015, -1.422], [4.015, 0.0, -1.422], [4.015, 4.015, -1.422], [6.022, 0.0, 0.0], [6.022, 4.015, 0.0], [2.007, 0.0, 0.0], [2.007, 4.015, 0.0], [6.022, 6.022, 1.411], [6.022, 2.007, 1.411], [2.007, 6.022, 1.411], [2.007, 2.007, 1.411], [0.0, 6.022, 2.822], [0.0, 2.007, 2.822], [4.015, 6.022, 2.822], [4.015, 2.007, 2.822], [0.0, 0.0, 4.245], [0.0, 4.015, 4.245], [4.015, 0.0, 4.245], [4.015, 4.015, 4.245], [6.025, -0.019, 5.669], [6.022, 4.024, 5.671], [2.005, -0.018, 5.663], [2.009, 4.024, 5.664], [2.006, 2.002, 7.046], [6.024, 2.0, 7.056], [1.988, 6.019, 7.116], [6.039, 6.018, 7.129], [0.005, 1.995, 8.434], [4.009, 1.972, 8.46], [4.007, 6.023, 8.492], [8.035, 5.977, 8.582], [4.005, 3.967, 9.89], [0.043, 0.029, 9.93], [3.986, 8.038, 9.96], [0.04, 3.911, 10.012], [5.998, 3.694, 11.386], [2.056, 3.74, 11.457], [6.061, 0.28, 11.494], [1.961, 0.201, 11.583], [5.373, 5.996, 11.886], [2.819, 5.983, 12.022], [0.016, 2.016, 12.228], [4.023, 1.283, 12.766], [7.999, 7.552, 13.193], [4.059, 3.753, 13.628], [6.464, 3.179, 13.854], [1.639, 3.109, 13.882], [6.061, 5.913, 14.186], [6.044, 0.721, 14.316], [2.015, 0.698, 14.351], [2.377, 5.958, 14.403], [0.041, 4.138, 15.472], [0.076, 7.111, 15.64], [4.134, 7.358, 15.657], [4.031, 1.948, 15.779], [4.005, 4.494, 16.033], [0.04, 1.641, 16.099], [5.947, 5.807, 16.931], [2.073, 5.794, 17.087], [6.068, 3.148, 17.123], [6.048, 0.449, 17.089], [1.992, 3.131, 17.138], [2.07, 0.434, 17.122], [0.018, 7.148, 18.533], [4.048, 7.136, 18.537], [0.022, 1.801, 18.638], [4.042, 1.795, 18.567], [0.007, 4.488, 18.47], [4.039, 4.486, 18.593], [6.04, 0.448, 19.965], [2.044, 0.453, 20.008], [6.044, 3.152, 19.998], [2.044, 3.142, 19.988], [6.072, 5.822, 19.937], [2.003, 5.815, 20.002], [4.057, 1.789, 21.406], [0.029, 1.812, 21.457], [4.071, 4.477, 21.426], [0.018, 4.472, 21.401], [4.027, 7.15, 21.456], [0.027, 7.16, 21.446]]}, "structure_relaxed_in_r2scan": {"lattice_angstrom": [[8.029, 0.0, 0.0], [0.0, 8.029, 0.0], [-2.271, -1.384, 37.022]], "species": ["Pt", "Pt", "Pt", "Pt", "Pt", "Pt", "Al", "Pt", "Pt", "Pt", "Pt", "Pt", "Al", "Al", "Al", "Pt", "Pt", "Pt", "Pt", "Al", "Pt", "Pt", "Ga", "As", "As", "As", "As", "Ga", "Ga", "Ga", "Ga", "As", "As", "As", "As", "Al", "Al", "Al", "Al", "As", "As", "As", "As", "Ga", "Ga", "Ga", "Ga", "As", "As", "As", "As", "Al", "Al", "Al", "Al", "As", "As", "As", "As", "Ga", "Ga", "Ga", "Ga", "As", "As", "As", "As", "Al", "Al", "Al", "Al", "As", "As", "As", "As", "Ga", "Ga", "Ga", "Ga", "Pt", "Pt", "Pt", "Pt", "As", "As", "Pt", "Ga", "Al", "Pt", "As", "As", "Pt", "Pt", "Pt", "Pt", "Pt", "Pt", "Al", "Pt", "Al", "Al", "Pt", "Pt", "Pt", "Pt", "Pt", "Pt", "Pt", "Pt", "Pt", "Pt", "Pt", "Pt", "Pt", "Pt", "Pt", "Pt", "Pt", "Pt", "Pt", "Pt", "Pt", "Pt", "Pt", "Pt"], "cartesian_positions_angstrom": [[4.271, 4.512, -14.211], [0.35, 4.505, -14.183], [0.328, 1.813, -14.191], [4.218, 7.18, -14.191], [0.332, 7.206, -14.133], [4.242, 1.812, -14.098], [6.155, 0.443, -13.051], [6.349, 5.853, -12.885], [6.292, 2.988, -12.749], [2.404, 3.215, -12.658], [2.234, 0.52, -12.513], [2.374, 5.915, -12.329], [4.447, 4.645, -11.682], [0.371, 1.888, -11.711], [0.211, 7.069, -11.594], [4.455, 7.391, -11.442], [0.218, 4.417, -11.411], [4.363, 2.212, -10.904], [6.674, 0.663, -10.47], [6.387, 3.324, -10.12], [6.216, 5.824, -10.044], [1.878, 2.753, -9.87], [2.029, 5.374, -9.825], [4.162, 5.947, -8.637], [7.973, 2.073, -8.533], [3.756, 1.988, -8.566], [0.061, 6.027, -8.431], [3.981, 7.952, -7.195], [4.049, 4.001, -7.122], [-0.001, 0.038, -7.081], [8.024, 4.059, -6.994], [5.981, 0.011, -5.718], [6.004, 4.008, -5.641], [2.021, 0.001, -5.688], [2.047, 4.007, -5.664], [6.022, 6.022, -4.256], [6.022, 2.007, -4.256], [2.007, 6.022, -4.256], [2.007, 2.007, -4.256], [0.0, 6.022, -2.844], [0.0, 2.007, -2.844], [4.015, 6.022, -2.844], [4.015, 2.007, -2.844], [0.0, 0.0, -1.422], [0.0, 4.015, -1.422], [4.015, 0.0, -1.422], [4.015, 4.015, -1.422], [6.022, 0.0, 0.0], [6.022, 4.015, 0.0], [2.007, 0.0, 0.0], [2.007, 4.015, 0.0], [6.022, 6.022, 1.411], [6.022, 2.007, 1.411], [2.007, 6.022, 1.411], [2.007, 2.007, 1.411], [0.0, 6.022, 2.822], [0.0, 2.007, 2.822], [4.015, 6.022, 2.822], [4.015, 2.007, 2.822], [0.0, 0.0, 4.245], [0.0, 4.015, 4.245], [4.015, 0.0, 4.245], [4.015, 4.015, 4.245], [6.026, -0.025, 5.667], [6.024, 4.026, 5.667], [2.005, -0.026, 5.661], [2.006, 4.027, 5.659], [1.993, 2.002, 7.043], [6.038, 2.0, 7.057], [1.982, 6.011, 7.126], [6.048, 6.012, 7.137], [0.008, 1.976, 8.453], [4.007, 1.986, 8.447], [4.01, 6.028, 8.502], [8.037, 5.978, 8.594], [4.006, 3.969, 9.894], [0.036, 0.02, 9.97], [3.983, 8.058, 9.939], [0.032, 3.899, 10.012], [6.011, 3.705, 11.411], [2.046, 3.76, 11.472], [6.029, 0.282, 11.49], [1.999, 0.193, 11.571], [5.38, 5.999, 11.846], [2.836, 5.978, 12.0], [0.026, 1.977, 12.284], [4.036, 1.369, 12.805], [8.016, 7.539, 13.163], [4.064, 3.898, 13.608], [6.45, 3.159, 13.883], [1.648, 3.139, 13.903], [6.084, 5.932, 14.149], [6.085, 0.715, 14.316], [1.988, 0.737, 14.339], [2.338, 5.994, 14.384], [0.036, 4.123, 15.492], [0.078, 7.126, 15.619], [4.088, 7.327, 15.772], [4.048, 1.922, 15.75], [3.988, 4.469, 16.041], [0.034, 1.65, 16.129], [5.94, 5.799, 16.88], [2.068, 5.807, 17.07], [6.064, 3.154, 17.161], [6.051, 0.443, 17.082], [2.012, 3.147, 17.162], [2.062, 0.452, 17.113], [0.008, 7.158, 18.497], [4.054, 7.147, 18.518], [0.019, 1.81, 18.646], [4.032, 1.796, 18.558], [0.006, 4.5, 18.468], [4.044, 4.493, 18.592], [6.024, 0.449, 19.96], [2.036, 0.458, 20.002], [6.03, 3.142, 20.004], [2.041, 3.147, 20.004], [6.074, 5.817, 19.928], [1.978, 5.812, 19.969], [4.039, 1.78, 21.42], [0.017, 1.8, 21.443], [4.06, 4.473, 21.41], [-0.007, 4.458, 21.414], [4.014, 7.142, 21.428], [0.013, 7.139, 21.42]]}}, {"contact_face": "(100)", "contact_strains_percent": [1.9, 1.9], "area_angstrom2": 80.6, "formula": "Al28As40Ga20Pt67", "electron_barrier_eV": 0.97, "hole_barrier_eV": 0.77, "interface_energy_J_per_m2": -1.11, "depth_of_the_deepest_atom_whose_bonding_differs_from_the_bulks_angstrom": 4.4, "k_mesh": [4, 4, 1], "largest_force_eV_per_angstrom": 0.07, "relaxation_settled": true, "thickest_mixed_layer_angstrom": 3.0, "contact_atoms": 67, "contact_atoms_over_3.6_angstrom_from_the_semiconductors": 22, "structure_from_the_learned_potential": {"lattice_angstrom": [[4.015, 8.029, 0.0], [-8.029, 4.015, 0.0], [-0.58, -1.297, 36.655]], "species": ["Pt", "Pt", "Pt", "Pt", "Pt", "Pt", "Pt", "Pt", "Pt", "Pt", "Al", "Al", "Al", "Al", "Al", "Al", "Pt", "Pt", "Pt", "Pt", "Pt", "Pt", "Pt", "As", "As", "As", "As", "As", "Ga", "Ga", "Ga", "Ga", "Ga", "As", "As", "As", "As", "As", "Al", "Al", "Al", "Al", "Al", "As", "As", "As", "As", "As", "Ga", "Ga", "Ga", "Ga", "Ga", "As", "As", "As", "As", "As", "Al", "Al", "Al", "Al", "Al", "As", "As", "As", "As", "As", "Ga", "Ga", "Ga", "Ga", "Ga", "As", "As", "As", "As", "As", "Al", "Al", "Al", "Al", "Al", "As", "As", "As", "As", "As", "Ga", "Ga", "Ga", "Ga", "Ga", "As", "Pt", "Pt", "Pt", "As", "As", "As", "As", "Pt", "Al", "Pt", "Pt", "Pt", "Pt", "Pt", "Pt", "Al", "Al", "Al", "Al", "Al", "Al", "Pt", "Pt", "Pt", "Pt", "Pt", "Pt", "Pt", "Pt", "Pt", "Pt", "Pt", "Pt", "Pt", "Pt", "Pt", "Pt", "Pt", "Pt", "Pt", "Pt", "Pt", "Pt", "Pt", "Pt", "Pt", "Pt", "Pt", "Pt", "Pt", "Pt", "Pt", "Pt", "Pt", "Pt", "Pt", "Pt", "Pt", "Pt", "Pt", "Pt"], "cartesian_positions_angstrom": [[-1.576, 9.893, -12.96], [-5.198, 4.71, -12.902], [-2.4, 4.236, -12.795], [-4.464, 10.311, -12.75], [-2.812, 1.435, -12.733], [-1.953, 7.111, -12.665], [0.003, 1.033, -12.664], [-4.798, 7.478, -12.64], [0.745, 6.657, -12.543], [0.355, 3.836, -12.456], [-6.676, 3.33, -11.31], [2.43, 7.897, -11.152], [-6.399, 6.164, -11.188], [2.105, 5.058, -11.106], [-0.981, 5.325, -10.987], [-0.547, 8.541, -11.052], [-4.099, 3.157, -10.929], [-3.122, 8.798, -10.774], [-3.396, 5.898, -10.737], [-1.216, 2.335, -10.438], [-5.74, 4.735, -9.364], [1.006, 8.193, -9.074], [-5.018, 10.091, -8.987], [0.462, 5.721, -8.866], [-3.102, 2.557, -8.887], [-2.533, 10.288, -8.884], [0.27, 1.94, -8.53], [-3.905, 6.164, -8.461], [3.81, 7.885, -7.263], [-4.237, 8.331, -7.338], [0.151, 3.989, -7.091], [-3.913, 4.152, -7.014], [-0.128, 7.964, -6.964], [-6.073, 3.985, -5.732], [2.059, 4.025, -5.615], [1.946, 8.025, -5.63], [-1.89, 4.015, -5.664], [-2.191, 8.05, -5.749], [-2.007, 10.037, -4.256], [-6.022, 6.022, -4.256], [2.007, 6.022, -4.256], [-2.007, 2.007, -4.256], [-2.007, 6.022, -4.256], [0.0, 10.037, -2.844], [-4.015, 6.022, -2.844], [-4.015, 10.037, -2.844], [0.0, 2.007, -2.844], [0.0, 6.022, -2.844], [-4.015, 4.015, -1.422], [-4.015, 8.029, -1.422], [0.0, 0.0, -1.422], [0.0, 4.015, -1.422], [0.0, 8.029, -1.422], [-6.022, 4.015, 0.0], [2.007, 4.015, 0.0], [2.007, 8.029, 0.0], [-2.007, 4.015, 0.0], [-2.007, 8.029, 0.0], [-2.007, 10.037, 1.411], [-6.022, 6.022, 1.411], [2.007, 6.022, 1.411], [-2.007, 2.007, 1.411], [-2.007, 6.022, 1.411], [0.0, 10.037, 2.822], [-4.015, 6.022, 2.822], [-4.015, 10.037, 2.822], [0.0, 2.007, 2.822], [0.0, 6.022, 2.822], [-4.015, 4.015, 4.245], [-4.015, 8.029, 4.245], [0.0, 0.0, 4.245], [0.0, 4.015, 4.245], [0.0, 8.029, 4.245], [-6.018, 4.03, 5.69], [2.002, 4.03, 5.675], [2.004, 8.024, 5.698], [-2.013, 3.982, 5.66], [-1.996, 8.008, 5.663], [-1.927, 10.019, 7.053], [-1.969, 5.979, 7.048], [2.049, 6.012, 7.113], [-6.09, 6.062, 7.099], [-2.071, 2.007, 7.11], [-4.01, 6.019, 8.424], [-3.901, 10.053, 8.462], [0.024, 6.04, 8.506], [-0.104, 2.068, 8.526], [-0.023, 10.031, 8.615], [-3.549, 8.044, 9.804], [-4.463, 4.096, 9.899], [-8.002, 4.058, 9.946], [-0.17, 4.089, 10.022], [-0.191, 8.005, 10.068], [2.113, 6.837, 11.005], [-4.432, 6.637, 11.593], [-6.28, 4.575, 11.633], [-1.923, 7.777, 11.774], [-1.658, 5.311, 11.8], [1.176, 2.943, 11.816], [-1.825, 2.278, 12.083], [-2.133, 10.248, 12.21], [-3.639, 3.934, 12.246], [-4.954, 8.901, 12.453], [0.75, 8.145, 12.685], [3.555, 7.387, 13.009], [-1.425, 4.115, 13.964], [1.365, 3.934, 14.003], [-3.673, 7.511, 14.102], [-0.641, 10.037, 14.097], [-1.147, 7.08, 14.308], [-6.977, 5.089, 14.352], [1.707, 6.456, 14.436], [-1.902, 1.467, 14.49], [-4.064, 4.614, 14.561], [-3.254, 10.007, 14.661], [3.424, 7.8, 15.868], [-5.394, 6.214, 15.942], [0.594, 8.173, 15.952], [-0.184, 2.57, 15.971], [0.138, 5.39, 16.0], [-2.555, 5.792, 16.095], [-5.82, 3.471, 16.074], [-5.05, 8.978, 16.106], [-2.991, 2.97, 16.156], [-2.112, 8.554, 16.197], [-0.934, 6.933, 18.124], [-1.389, 4.15, 18.068], [-1.757, 1.322, 18.033], [1.808, 6.571, 18.008], [-3.794, 7.385, 18.074], [-4.211, 4.628, 18.097], [-0.571, 9.786, 18.07], [1.394, 3.763, 18.064], [-7.012, 5.019, 18.0], [-3.436, 10.226, 18.047], [-2.578, 5.772, 20.009], [-2.995, 2.947, 19.969], [0.665, 8.141, 19.985], [0.215, 5.308, 20.033], [-5.402, 6.216, 20.006], [-5.824, 3.402, 19.944], [-2.182, 8.6, 19.966], [-0.189, 2.556, 20.004], [3.427, 7.815, 19.966], [-5.023, 9.01, 19.998], [-4.161, 4.608, 21.892], [-0.555, 9.78, 21.826], [-0.956, 6.912, 21.897], [-1.388, 4.146, 21.996], [-7.009, 5.026, 21.93], [-3.428, 10.255, 21.85], [-3.808, 7.385, 21.907], [-1.757, 1.366, 21.95], [1.805, 6.57, 21.95], [1.38, 3.738, 21.994]]}, "structure_relaxed_in_r2scan": {"lattice_angstrom": [[4.015, 8.029, 0.0], [-8.029, 4.015, 0.0], [-0.609, -1.323, 36.638]], "species": ["Pt", "Pt", "Pt", "Pt", "Pt", "Pt", "Pt", "Pt", "Pt", "Pt", "Al", "Al", "Al", "Al", "Al", "Al", "Pt", "Pt", "Pt", "Pt", "Pt", "Pt", "Pt", "As", "As", "As", "As", "As", "Ga", "Ga", "Ga", "Ga", "Ga", "As", "As", "As", "As", "As", "Al", "Al", "Al", "Al", "Al", "As", "As", "As", "As", "As", "Ga", "Ga", "Ga", "Ga", "Ga", "As", "As", "As", "As", "As", "Al", "Al", "Al", "Al", "Al", "As", "As", "As", "As", "As", "Ga", "Ga", "Ga", "Ga", "Ga", "As", "As", "As", "As", "As", "Al", "Al", "Al", "Al", "Al", "As", "As", "As", "As", "As", "Ga", "Ga", "Ga", "Ga", "Ga", "As", "Pt", "Pt", "Pt", "As", "As", "As", "As", "Pt", "Al", "Pt", "Pt", "Pt", "Pt", "Pt", "Pt", "Al", "Al", "Al", "Al", "Al", "Al", "Pt", "Pt", "Pt", "Pt", "Pt", "Pt", "Pt", "Pt", "Pt", "Pt", "Pt", "Pt", "Pt", "Pt", "Pt", "Pt", "Pt", "Pt", "Pt", "Pt", "Pt", "Pt", "Pt", "Pt", "Pt", "Pt", "Pt", "Pt", "Pt", "Pt", "Pt", "Pt", "Pt", "Pt", "Pt", "Pt", "Pt", "Pt", "Pt", "Pt"], "cartesian_positions_angstrom": [[-1.536, 9.913, -12.972], [-5.162, 4.751, -12.933], [-2.369, 4.29, -12.841], [-4.453, 10.34, -12.764], [-2.775, 1.458, -12.739], [-1.905, 7.124, -12.712], [0.03, 1.056, -12.663], [-4.767, 7.495, -12.664], [0.77, 6.674, -12.522], [0.375, 3.865, -12.458], [-6.636, 3.356, -11.339], [2.445, 7.921, -11.118], [-6.36, 6.184, -11.212], [2.142, 5.071, -11.108], [-0.943, 5.345, -10.958], [-0.498, 8.598, -11.047], [-4.056, 3.242, -10.964], [-3.092, 8.814, -10.833], [-3.338, 5.942, -10.737], [-1.186, 2.37, -10.459], [-5.761, 4.738, -9.368], [0.977, 8.151, -9.052], [-5.011, 10.081, -8.975], [0.489, 5.676, -8.845], [-3.096, 2.521, -8.916], [-2.563, 10.305, -8.927], [0.254, 1.925, -8.514], [-3.91, 6.139, -8.458], [3.775, 7.887, -7.255], [-4.286, 8.295, -7.336], [0.118, 3.968, -7.084], [-3.927, 4.11, -7.04], [-0.175, 7.961, -6.952], [-6.084, 3.983, -5.743], [2.025, 4.018, -5.604], [1.922, 8.022, -5.623], [-1.913, 4.015, -5.658], [-2.232, 8.05, -5.736], [-2.007, 10.037, -4.256], [-6.022, 6.022, -4.256], [2.007, 6.022, -4.256], [-2.007, 2.007, -4.256], [-2.007, 6.022, -4.256], [0.0, 10.037, -2.844], [-4.015, 6.022, -2.844], [-4.015, 10.037, -2.844], [0.0, 2.007, -2.844], [0.0, 6.022, -2.844], [-4.015, 4.015, -1.422], [-4.015, 8.029, -1.422], [0.0, 0.0, -1.422], [0.0, 4.015, -1.422], [0.0, 8.029, -1.422], [-6.022, 4.015, 0.0], [2.007, 4.015, 0.0], [2.007, 8.029, 0.0], [-2.007, 4.015, 0.0], [-2.007, 8.029, 0.0], [-2.007, 10.037, 1.411], [-6.022, 6.022, 1.411], [2.007, 6.022, 1.411], [-2.007, 2.007, 1.411], [-2.007, 6.022, 1.411], [0.0, 10.037, 2.822], [-4.015, 6.022, 2.822], [-4.015, 10.037, 2.822], [0.0, 2.007, 2.822], [0.0, 6.022, 2.822], [-4.015, 4.015, 4.245], [-4.015, 8.029, 4.245], [0.0, 0.0, 4.245], [0.0, 4.015, 4.245], [0.0, 8.029, 4.245], [-6.022, 4.027, 5.684], [2.0, 4.028, 5.662], [2.003, 8.018, 5.693], [-2.011, 3.968, 5.639], [-1.997, 8.013, 5.651], [-1.942, 10.016, 7.061], [-1.974, 5.97, 7.012], [2.048, 6.003, 7.116], [-6.091, 6.061, 7.089], [-2.07, 2.003, 7.108], [-3.998, 6.009, 8.378], [-3.917, 10.026, 8.491], [0.001, 6.02, 8.488], [-0.101, 2.057, 8.523], [-0.024, 10.049, 8.609], [-3.559, 7.996, 9.817], [-4.444, 4.134, 9.905], [-8.02, 4.039, 9.958], [-0.199, 4.076, 10.018], [-0.225, 8.001, 10.015], [2.062, 6.82, 11.002], [-4.415, 6.636, 11.655], [-6.282, 4.603, 11.635], [-1.907, 7.802, 11.774], [-1.707, 5.315, 11.806], [1.199, 2.968, 11.82], [-1.797, 2.265, 12.094], [-2.088, 10.268, 12.211], [-3.64, 3.886, 12.254], [-4.941, 8.911, 12.487], [0.762, 8.162, 12.691], [3.582, 7.392, 12.97], [-1.427, 4.142, 13.995], [1.35, 3.963, 14.008], [-3.642, 7.54, 14.135], [-0.653, 10.023, 14.143], [-1.131, 7.062, 14.33], [-6.968, 5.087, 14.356], [1.717, 6.482, 14.43], [-1.889, 1.456, 14.5], [-4.069, 4.61, 14.565], [-3.257, 10.02, 14.658], [3.422, 7.8, 15.894], [-5.385, 6.236, 15.955], [0.595, 8.17, 15.973], [-0.17, 2.582, 15.974], [0.136, 5.392, 16.023], [-2.567, 5.795, 16.103], [-5.825, 3.498, 16.087], [-5.055, 9.01, 16.116], [-2.983, 2.972, 16.166], [-2.104, 8.564, 16.22], [-0.951, 6.931, 18.134], [-1.384, 4.139, 18.071], [-1.746, 1.307, 18.038], [1.79, 6.582, 18.009], [-3.798, 7.408, 18.082], [-4.195, 4.622, 18.101], [-0.556, 9.783, 18.084], [1.4, 3.774, 18.064], [-6.997, 5.043, 18.0], [-3.427, 10.259, 18.054], [-2.575, 5.784, 19.997], [-2.989, 2.935, 19.962], [0.669, 8.122, 19.995], [0.219, 5.307, 20.005], [-5.397, 6.238, 19.991], [-5.819, 3.426, 19.95], [-2.185, 8.619, 19.965], [-0.181, 2.555, 19.983], [3.438, 7.816, 19.961], [-5.024, 9.032, 19.991], [-4.16, 4.618, 21.853], [-0.541, 9.765, 21.805], [-0.939, 6.893, 21.882], [-1.373, 4.136, 21.95], [-7.016, 5.06, 21.924], [-3.425, 10.268, 21.843], [-3.811, 7.399, 21.883], [-1.735, 1.353, 21.924], [1.812, 6.57, 21.935], [1.363, 3.762, 21.977]]}}, {"contact_face": "(111)", "contact_strains_percent": [-0.2, -3.9], "area_angstrom2": 96.7, "formula": "Al32As50Ga24Pt88", "electron_barrier_eV": 1.0, "hole_barrier_eV": 0.74, "interface_energy_J_per_m2": -1.24, "k_mesh": [4, 2, 1], "largest_force_eV_per_angstrom": 0.069, "relaxation_settled": true, "thickest_mixed_layer_angstrom": 6.1, "contact_atoms": 88, "contact_atoms_over_3.6_angstrom_from_the_semiconductors": 21, "structure_from_the_learned_potential": {"lattice_angstrom": [[-8.029, 0.0, 0.0], [-4.015, -12.044, 0.0], [-3.998, -2.51, 37.857]], "species": ["As", "Pt", "Pt", "Pt", "Pt", "Pt", "Pt", "Pt", "Pt", "Pt", "Pt", "Pt", "Pt", "Pt", "Pt", "Al", "Al", "Al", "Al", "Pt", "Pt", "Pt", "Pt", "Pt", "Pt", "Pt", "Pt", "As", "Pt", "As", "Pt", "Pt", "Al", "Al", "Al", "Pt", "Pt", "Pt", "Pt", "Pt", "As", "Pt", "As", "As", "As", "As", "As", "Ga", "Ga", "Ga", "Ga", "Ga", "Ga", "As", "As", "As", "As", "As", "As", "Al", "Al", "Al", "Al", "Al", "Al", "As", "As", "As", "As", "As", "As", "Ga", "Ga", "Ga", "Ga", "Ga", "Ga", "As", "As", "As", "As", "As", "As", "Al", "Al", "Al", "Al", "Al", "Al", "As", "As", "As", "As", "As", "As", "Ga", "Ga", "Ga", "Ga", "Ga", "Ga", "As", "As", "As", "As", "As", "As", "Al", "Al", "Al", "Al", "Al", "Al", "As", "As", "As", "As", "As", "As", "Ga", "Ga", "Ga", "Ga", "Ga", "Ga", "Pt", "As", "Pt", "Pt", "As", "Pt", "As", "As", "Pt", "Pt", "Pt", "As", "Pt", "Pt", "Pt", "Pt", "Pt", "Al", "Al", "Al", "Pt", "Pt", "Al", "Al", "Pt", "Pt", "Pt", "Pt", "Pt", "Pt", "Pt", "Pt", "Pt", "Pt", "Pt", "Pt", "Pt", "Al", "Al", "Pt", "Pt", "Pt", "Pt", "Pt", "Pt", "Pt", "Pt", "Pt", "Pt", "Pt", "Pt", "Pt", "Pt", "Pt", "Pt", "Pt", "Pt", "Pt", "Pt", "Pt", "Pt", "Pt", "Pt", "Pt", "Pt", "Pt", "Pt", "Pt", "Pt"], "cartesian_positions_angstrom": [[-5.227, -6.351, -15.022], [-2.616, -1.759, -14.887], [-10.572, -11.432, -14.776], [-6.621, -4.157, -14.817], [-6.573, -8.997, -14.691], [-9.313, -4.197, -14.798], [-7.948, -6.589, -14.742], [-5.226, -11.379, -14.702], [-2.688, -6.655, -14.673], [-5.308, -1.807, -14.726], [-9.265, -9.022, -14.607], [-7.92, -11.421, -14.717], [-7.976, -1.764, -14.651], [-3.972, -4.174, -14.593], [-3.859, -9.063, -14.34], [-1.778, -2.814, -12.767], [-5.222, -0.218, -12.71], [-9.302, -7.432, -12.635], [-5.505, -9.718, -12.527], [-6.599, -7.354, -12.506], [-2.544, -0.388, -12.479], [-7.905, -4.84, -12.464], [-11.694, -11.542, -12.389], [-2.672, -5.251, -12.344], [-4.301, -2.596, -12.262], [-8.048, -9.77, -12.161], [-7.593, -2.076, -11.986], [-4.345, -6.894, -11.694], [-3.086, -8.951, -11.517], [-6.054, -3.885, -11.252], [-9.856, -11.211, -10.465], [-5.403, -11.015, -10.436], [-9.226, -4.395, -10.391], [-7.605, -8.01, -10.337], [-3.616, -0.125, -10.286], [-1.65, -1.929, -10.157], [-9.928, -6.86, -10.06], [-5.947, -6.14, -10.028], [-3.616, -4.07, -9.921], [-5.766, -1.833, -9.921], [-10.092, -9.178, -9.154], [-7.642, -10.006, -8.856], [-7.818, -1.873, -8.566], [-4.008, -6.163, -8.551], [-8.005, -5.965, -8.547], [-3.716, -1.996, -8.5], [-5.049, -10.035, -8.335], [-7.961, -8.162, -7.164], [-8.012, -11.758, -7.127], [-4.08, -8.126, -7.046], [-7.97, -3.885, -7.125], [-4.131, -11.983, -7.059], [-3.916, -4.142, -7.102], [-10.018, -8.051, -5.711], [-1.935, -4.012, -5.685], [-6.064, -8.002, -5.61], [-5.962, -4.016, -5.717], [-10.063, -12.019, -5.726], [-6.085, -12.075, -5.602], [-10.037, -10.037, -4.256], [-2.007, -6.022, -4.256], [-6.022, -10.037, -4.256], [-6.022, -6.022, -4.256], [-6.022, -2.007, -4.256], [-2.007, -2.007, -4.256], [-8.029, -10.037, -2.844], [-8.029, -6.022, -2.844], [-4.015, -10.037, -2.844], [-4.015, -6.022, -2.844], [-4.015, -2.007, -2.844], [-8.029, -2.007, -2.844], [-8.029, -8.029, -1.422], [-8.029, -4.015, -1.422], [-4.015, -8.029, -1.422], [-4.015, -4.015, -1.422], [-8.029, -12.044, -1.422], [0.0, 0.0, -1.422], [-10.037, -8.029, 0.0], [-2.007, -4.015, 0.0], [-6.022, -8.029, 0.0], [-6.022, -4.015, 0.0], [-10.037, -12.044, 0.0], [-6.022, -12.044, 0.0], [-10.037, -10.037, 1.411], [-2.007, -6.022, 1.411], [-6.022, -10.037, 1.411], [-6.022, -6.022, 1.411], [-6.022, -2.007, 1.411], [-2.007, -2.007, 1.411], [-8.029, -10.037, 2.822], [-8.029, -6.022, 2.822], [-4.015, -10.037, 2.822], [-4.015, -6.022, 2.822], [-4.015, -2.007, 2.822], [-8.029, -2.007, 2.822], [-8.029, -8.029, 4.245], [-8.029, -4.015, 4.245], [-4.015, -8.029, 4.245], [-4.015, -4.015, 4.245], [-8.029, -12.044, 4.245], [0.0, 0.0, 4.245], [-10.027, -8.03, 5.676], [-2.01, -4.004, 5.685], [-6.025, -8.035, 5.676], [-6.025, -3.98, 5.694], [-10.03, -12.056, 5.661], [-6.027, -12.086, 5.652], [-6.014, -10.088, 7.031], [-10.007, -10.056, 7.052], [-10.015, -6.016, 7.082], [-6.052, -6.004, 7.074], [-2.031, -2.009, 7.136], [-6.033, -1.969, 7.146], [-3.992, -10.073, 8.419], [-4.016, -6.053, 8.445], [-8.003, -10.092, 8.462], [-8.056, -1.925, 8.514], [-4.029, -1.992, 8.577], [-8.041, -5.988, 8.542], [-4.34, -8.074, 9.762], [-7.739, -8.083, 9.82], [-4.092, -4.098, 9.928], [-8.025, -3.914, 9.973], [-4.118, -11.936, 9.999], [-7.731, -11.257, 10.633], [-3.911, -1.668, 11.092], [-10.431, -8.235, 11.413], [-6.045, -8.142, 11.51], [-2.064, -4.008, 11.453], [-6.286, -0.822, 11.559], [-6.04, -3.425, 11.534], [-1.455, -1.585, 11.624], [-5.29, -5.821, 11.814], [-5.608, -11.116, 11.901], [-8.475, -9.423, 12.191], [-7.822, -5.441, 12.157], [-3.85, -9.537, 13.008], [-10.087, -6.566, 13.106], [-7.738, -2.053, 13.429], [-10.061, -11.402, 13.528], [-3.968, -4.133, 13.529], [-2.663, -1.594, 13.684], [-5.137, -1.853, 13.914], [-7.741, -7.251, 13.874], [-9.362, -4.191, 13.898], [-6.242, -9.303, 13.954], [-4.655, -6.855, 13.949], [-7.634, -11.328, 14.052], [-6.486, -4.429, 13.978], [-10.498, -8.644, 14.843], [-9.421, -6.087, 15.756], [-6.586, -1.052, 15.834], [-1.166, -1.041, 15.887], [-7.932, -3.53, 15.829], [-2.588, -3.566, 15.939], [-6.526, -6.039, 15.876], [-5.232, -3.555, 15.963], [-9.341, -10.723, 16.11], [-3.885, -1.089, 16.07], [-7.916, -8.428, 16.007], [-6.468, -10.781, 16.2], [-4.899, -8.462, 16.123], [-3.864, -5.915, 16.16], [-3.838, -10.797, 16.279], [-6.506, -7.544, 18.34], [-9.185, -7.542, 18.246], [-7.874, -9.946, 18.507], [-3.814, -7.503, 18.337], [-10.519, -9.913, 18.431], [-5.203, -0.316, 18.406], [-5.163, -9.92, 18.47], [-7.88, -0.334, 18.341], [-6.536, -2.718, 18.265], [-2.515, -0.321, 18.462], [-1.19, -2.742, 18.272], [-7.853, -5.144, 18.209], [-3.864, -2.727, 18.405], [-2.48, -5.129, 18.279], [-5.183, -5.132, 18.293], [-7.872, -8.259, 20.751], [-10.564, -8.294, 20.693], [-9.191, -10.71, 20.942], [-5.21, -8.317, 20.759], [-3.862, -10.726, 20.773], [-6.534, -1.069, 20.763], [-6.528, -10.737, 20.898], [-1.182, -1.102, 20.788], [-7.894, -3.479, 20.613], [-3.878, -1.062, 20.793], [-2.528, -3.51, 20.742], [-9.222, -5.887, 20.696], [-5.204, -3.484, 20.726], [-3.885, -5.884, 20.68], [-6.557, -5.891, 20.686]]}, "structure_relaxed_in_r2scan": {"lattice_angstrom": [[-8.029, 0.0, 0.0], [-4.015, -12.044, 0.0], [-3.974, -2.537, 37.862]], "species": ["As", "Pt", "Pt", "Pt", "Pt", "Pt", "Pt", "Pt", "Pt", "Pt", "Pt", "Pt", "Pt", "Pt", "Pt", "Al", "Al", "Al", "Al", "Pt", "Pt", "Pt", "Pt", "Pt", "Pt", "Pt", "Pt", "As", "Pt", "As", "Pt", "Pt", "Al", "Al", "Al", "Pt", "Pt", "Pt", "Pt", "Pt", "As", "Pt", "As", "As", "As", "As", "As", "Ga", "Ga", "Ga", "Ga", "Ga", "Ga", "As", "As", "As", "As", "As", "As", "Al", "Al", "Al", "Al", "Al", "Al", "As", "As", "As", "As", "As", "As", "Ga", "Ga", "Ga", "Ga", "Ga", "Ga", "As", "As", "As", "As", "As", "As", "Al", "Al", "Al", "Al", "Al", "Al", "As", "As", "As", "As", "As", "As", "Ga", "Ga", "Ga", "Ga", "Ga", "Ga", "As", "As", "As", "As", "As", "As", "Al", "Al", "Al", "Al", "Al", "Al", "As", "As", "As", "As", "As", "As", "Ga", "Ga", "Ga", "Ga", "Ga", "Ga", "Pt", "As", "Pt", "Pt", "As", "Pt", "As", "As", "Pt", "Pt", "Pt", "As", "Pt", "Pt", "Pt", "Pt", "Pt", "Al", "Al", "Al", "Pt", "Pt", "Al", "Al", "Pt", "Pt", "Pt", "Pt", "Pt", "Pt", "Pt", "Pt", "Pt", "Pt", "Pt", "Pt", "Pt", "Al", "Al", "Pt", "Pt", "Pt", "Pt", "Pt", "Pt", "Pt", "Pt", "Pt", "Pt", "Pt", "Pt", "Pt", "Pt", "Pt", "Pt", "Pt", "Pt", "Pt", "Pt", "Pt", "Pt", "Pt", "Pt", "Pt", "Pt", "Pt", "Pt", "Pt", "Pt"], "cartesian_positions_angstrom": [[-5.261, -6.364, -15.004], [-2.624, -1.741, -14.867], [-10.557, -11.409, -14.751], [-6.622, -4.13, -14.874], [-6.537, -8.952, -14.644], [-9.338, -4.182, -14.819], [-7.97, -6.569, -14.742], [-5.217, -11.346, -14.664], [-2.704, -6.665, -14.694], [-5.307, -1.791, -14.754], [-9.247, -9.007, -14.578], [-7.908, -11.373, -14.706], [-7.985, -1.749, -14.625], [-3.981, -4.169, -14.597], [-3.847, -9.054, -14.259], [-1.784, -2.827, -12.759], [-5.2, -0.191, -12.714], [-9.293, -7.435, -12.611], [-5.532, -9.758, -12.482], [-6.633, -7.339, -12.467], [-2.539, -0.402, -12.474], [-7.918, -4.781, -12.524], [-11.684, -11.519, -12.35], [-2.696, -5.296, -12.371], [-4.354, -2.577, -12.297], [-8.045, -9.78, -12.108], [-7.579, -2.069, -11.981], [-4.342, -6.947, -11.685], [-3.066, -8.959, -11.483], [-6.069, -3.931, -11.259], [-9.859, -11.265, -10.437], [-5.404, -11.066, -10.4], [-9.25, -4.447, -10.426], [-7.646, -7.994, -10.326], [-3.614, -0.167, -10.287], [-1.645, -1.984, -10.17], [-9.922, -6.871, -10.056], [-5.913, -6.156, -10.009], [-3.666, -4.073, -10.026], [-5.738, -1.903, -9.9], [-10.082, -9.231, -9.136], [-7.641, -10.037, -8.9], [-7.806, -1.881, -8.567], [-3.952, -6.138, -8.523], [-7.975, -5.963, -8.561], [-3.672, -2.061, -8.488], [-5.033, -9.987, -8.356], [-7.962, -8.167, -7.203], [-7.989, -11.767, -7.133], [-4.102, -8.086, -7.02], [-7.971, -3.896, -7.142], [-4.105, -11.937, -7.105], [-3.935, -4.154, -7.067], [-10.019, -8.047, -5.723], [-1.928, -4.012, -5.676], [-6.086, -8.008, -5.609], [-5.98, -4.014, -5.698], [-10.049, -12.019, -5.737], [-6.056, -12.072, -5.619], [-10.037, -10.037, -4.256], [-2.007, -6.022, -4.256], [-6.022, -10.037, -4.256], [-6.022, -6.022, -4.256], [-6.022, -2.007, -4.256], [-2.007, -2.007, -4.256], [-8.029, -10.037, -2.844], [-8.029, -6.022, -2.844], [-4.015, -10.037, -2.844], [-4.015, -6.022, -2.844], [-4.015, -2.007, -2.844], [-8.029, -2.007, -2.844], [-8.029, -8.029, -1.422], [-8.029, -4.015, -1.422], [-4.015, -8.029, -1.422], [-4.015, -4.015, -1.422], [-8.029, -12.044, -1.422], [0.0, 0.0, -1.422], [-10.037, -8.029, 0.0], [-2.007, -4.015, 0.0], [-6.022, -8.029, 0.0], [-6.022, -4.015, 0.0], [-10.037, -12.044, 0.0], [-6.022, -12.044, 0.0], [-10.037, -10.037, 1.411], [-2.007, -6.022, 1.411], [-6.022, -10.037, 1.411], [-6.022, -6.022, 1.411], [-6.022, -2.007, 1.411], [-2.007, -2.007, 1.411], [-8.029, -10.037, 2.822], [-8.029, -6.022, 2.822], [-4.015, -10.037, 2.822], [-4.015, -6.022, 2.822], [-4.015, -2.007, 2.822], [-8.029, -2.007, 2.822], [-8.029, -8.029, 4.245], [-8.029, -4.015, 4.245], [-4.015, -8.029, 4.245], [-4.015, -4.015, 4.245], [-8.029, -12.044, 4.245], [0.0, 0.0, 4.245], [-10.03, -8.01, 5.654], [-2.014, -4.001, 5.674], [-6.02, -8.014, 5.672], [-6.025, -3.983, 5.695], [-10.034, -12.07, 5.654], [-6.026, -12.078, 5.64], [-5.995, -10.072, 7.013], [-10.023, -10.043, 7.004], [-10.03, -6.009, 7.086], [-6.043, -5.994, 7.107], [-2.045, -2.001, 7.119], [-6.049, -1.979, 7.16], [-3.978, -10.047, 8.407], [-4.002, -6.059, 8.492], [-8.019, -10.051, 8.388], [-8.088, -1.921, 8.514], [-4.028, -2.02, 8.567], [-8.061, -5.951, 8.541], [-4.288, -8.088, 9.828], [-7.759, -8.06, 9.773], [-3.975, -4.095, 9.967], [-8.059, -3.896, 9.996], [-4.094, -11.919, 9.967], [-7.785, -11.316, 10.458], [-3.939, -1.649, 11.09], [-10.426, -8.353, 11.517], [-6.106, -8.091, 11.482], [-2.017, -3.72, 11.513], [-6.307, -0.864, 11.529], [-6.013, -3.458, 11.476], [-1.516, -1.281, 11.77], [-5.355, -5.819, 11.877], [-5.689, -10.87, 11.659], [-8.385, -9.572, 12.14], [-7.887, -5.4, 12.164], [-3.749, -9.729, 13.109], [-10.07, -6.634, 13.193], [-7.69, -2.081, 13.452], [-9.952, -11.519, 13.511], [-4.001, -4.192, 13.529], [-2.674, -1.739, 13.792], [-5.147, -1.903, 13.965], [-7.7, -7.244, 13.864], [-9.38, -4.266, 13.926], [-6.187, -9.305, 13.941], [-4.703, -6.841, 14.01], [-7.527, -11.396, 14.0], [-6.516, -4.405, 13.989], [-10.58, -8.628, 14.952], [-9.461, -6.095, 15.815], [-6.625, -1.027, 15.865], [-1.195, -1.043, 15.918], [-7.968, -3.503, 15.846], [-2.616, -3.596, 15.952], [-6.588, -6.009, 15.88], [-5.267, -3.534, 16.01], [-9.329, -10.726, 16.052], [-3.915, -1.09, 16.124], [-7.951, -8.426, 15.976], [-6.492, -10.782, 16.191], [-4.966, -8.452, 16.133], [-3.919, -5.9, 16.209], [-3.842, -10.778, 16.337], [-6.49, -7.55, 18.341], [-9.165, -7.556, 18.237], [-7.851, -9.96, 18.494], [-3.792, -7.52, 18.316], [-10.495, -9.938, 18.431], [-5.198, -0.326, 18.433], [-5.15, -9.933, 18.481], [-7.863, -0.351, 18.369], [-6.533, -2.741, 18.322], [-2.498, -0.328, 18.49], [-1.179, -2.746, 18.28], [-7.845, -5.148, 18.195], [-3.845, -2.732, 18.444], [-2.477, -5.13, 18.302], [-5.17, -5.14, 18.332], [-7.862, -8.277, 20.752], [-10.554, -8.318, 20.691], [-9.17, -10.728, 20.955], [-5.196, -8.328, 20.758], [-3.838, -10.746, 20.823], [-6.523, -1.086, 20.793], [-6.514, -10.744, 20.914], [-1.166, -1.113, 20.802], [-7.9, -3.502, 20.636], [-3.858, -1.073, 20.851], [-2.532, -3.526, 20.765], [-9.213, -5.914, 20.664], [-5.205, -3.489, 20.773], [-3.89, -5.898, 20.696], [-6.564, -5.903, 20.685]]}}], "notes_on_the_results": {"notes": ["in all of its cells the two crystals have mixed, so the interface isn't abrupt: the barrier there is that of the mixed layer found, and not of the contact's own crystal and face, and the interface energy includes the heat of that reaction, as far as this thin cell and short search let it go", "the search could add or remove atoms at the chemical potentials given, as if from a reservoir, and the interface energy includes what that gained; had the two crystals been their only source, with pure elements left over or the alloy's proportions shifted, the same cells would give −0.98 J/m², or less if those elements reacted in turn", "along (001) this ordered alloy is a stack of pure planes, and the search tried only three of each face's four endings, so which parent compound's layer meets the contact, and a surplus of up to a plane, may come from that limit or from only a slight preference"]}, "run_times": ["structure search with the learned potential PET-MAD, 7 runs (123 to 194 atoms): 401 to 890 s each on 16 vCPUs (AMD EPYC, Intel Xeon).", "r²SCAN relaxation in our DFT code, 4 runs (123 to 194 atoms): 110 to 563 s each on 16 vCPUs (AMD EPYC, Intel Xeon).", "r²SCAN single point in our DFT code (123 atoms): 960 s on 16 vCPUs (Intel Xeon).", "r²SCAN single point in our DFT code (125 atoms): 222 s on 16 vCPUs (AMD EPYC).", "r²SCAN single point in our DFT code, 2 runs (155 to 194 atoms): 161 to 250 s each on 60 vCPUs (AMD EPYC)."]}